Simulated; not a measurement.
{"formula": "Cs2MgSn", "space_group": "Cmcm", "property": "effective masses", "method": {"name": "r²SCAN without spin–orbit coupling or phonons, as the bare bands' conductivity masses, averaged over each edge's carriers at 300 K", "program": "The DFT code and BoltzTraP2 26.3.1", "known_error": "In our tests against HSE06 with spin–orbit coupling, r²SCAN's mean masses were 8% off for the electrons of 12 semiconductors and 13% off for the holes of nine, which were mostly too light."}, "notes": ["A carrier's mass is the harmonic mean over directions.", "The distance to the next band is the least at one k-point, among the states within 0.1 eV of the edge."], "values": {"electron_mass_mₑ": 0.54, "electron_masses_by_direction_mₑ": {"along c": 0.45, "along a": 0.58, "along b": 0.64}, "electron_density_of_states_mass_mₑ": 0.53, "effective_density_of_conduction_states_at_300_K_per_cm3": 9.8e+18, "conduction_bottom_at": "Γ", "distance_to_the_next_conduction_band_eV": 0.1, "hole_mass_mₑ": 2.3, "hole_masses_by_direction_mₑ": {"along a": 1.5, "along c": 2.8, "along b": 3.3}, "hole_density_of_states_mass_mₑ": 3.1, "effective_density_of_valence_states_at_300_K_per_cm3": 1.3e+20, "valence_top_at": "Γ", "distance_to_the_next_valence_band_eV": 0.13}, "structure": {"cell": {"a": 12.172, "b": 9.125, "c": 6.924}, "sites": [["Cs", "8g", 0.1675, 0.3635, 0.25], ["Mg", "4a", 0, 0, 0], ["Sn", "4c", 0, 0.761, 0.25]], "relaxed_in": "r²SCAN", "starting_structure": "a calculated one from the Alexandria database"}, "ground_state": {"method": "r²SCAN", "program": "dft", "energy_above_hull_meV_per_atom": 0, "magnetic_order": "none"}, "notes_on_the_results": {"notes": ["The remaining notes are on the crystal's structure and ground state.", "At its size, the gap in r²SCAN is typically 20 to 40% too narrow, by our tests, and can be under half the real one."]}, "run_times": {"this_property": ["r²SCAN single point with band energies, 2 runs (8 atoms, 72 k-points): 14 s (bands at 27 k-points) and 17 s (bands at 32 k-points) on 4 vCPUs (Intel Xeon).", "r²SCAN single point with band energies, 4 runs (8 atoms, 72 k-points): from 6 s (bands at 250 k-points) to 31 s (bands at 320 k-points) on 16 vCPUs, summing to 63 s.", "BoltzTraP2, band interpolation and Boltzmann transport (8 atoms, 6 bands, 477 irreducible k-points): 9 s on 4 vCPUs (AMD EPYC).", "Together these used 19 vCPU-minutes."]}}